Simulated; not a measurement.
{"formula": "Pt2B", "space_group": "Pnma", "property": "Bader charges", "method": {"name": "r²SCAN, with Bader's analysis of the density", "program": "our DFT code", "known_error": "In our tests on over 100 crystals, our DFT code's and VASP's mean charges of an element differed by 0.01 e in the median, and by about 0.3 e at most, in perchlorates, where our DFT code's match a calculation with all the electrons."}, "notes": ["Sites are numbered by element in the order of the structure's list, and are given only where an element's atoms differ by 0.05 e or more.", "A Bader charge is not an oxidation state: in a salt it's usually smaller, and in an alloy it also counts how the atoms share the space.", "Our own script averages the atoms' charges, and gives any maximum of the density on a bond between two like atoms of a non-metal or metalloid to those atoms.", "Electrons between the atoms, as in an electride, count as an atom's unless the density has a maximum there.", "The values leave out spin–orbit coupling."], "caution": "The crystal's structure or ground state is in some doubt; see the notes after the results.", "values": {"mean_charges_e": {"Pt": -0.34, "B": 0.68}, "charges_of_unlike_sites_e": {"Pt1": -0.28, "Pt2": -0.4}, "mean_basin_volumes_Å3": {"Pt": 17.4, "B": 5.5}}, "structure": {"cell": {"a": 5.423, "b": 4.02, "c": 7.391}, "sites": [["Pt", "4c", 0.0255, 0.25, 0.1281], ["Pt", "4c", 0.4429, 0.25, 0.8845], ["B", "4c", 0.3176, 0.25, 0.6148]], "relaxed_in": "r²SCAN", "starting_structure": "a calculated one from the Alexandria database"}, "ground_state": {"method": "r²SCAN", "program": "our DFT code", "energy_above_hull_meV_per_atom": 70, "magnetic_order": "none"}, "notes_on_the_results": {"notes": ["The remaining notes are on the crystal's structure and ground state.", "The crystal lies 70 meV per atom above another structure of this formula, one built by analogy with a form of Pd₂B, in space group Pnnm."]}, "run_times": {"this_property": ["Our DFT code, r²SCAN single point with Bader charges (12 atoms, 540 k-points): 82 s on 4 vCPUs (Intel Xeon)."]}}